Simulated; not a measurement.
{"formula": "CaAgF5", "space_group": "P2_1/c", "property": "altermagnetism and spin splitting", "method": {"name": "r²SCAN", "program": "dft", "known_error": "Its classing of a given order agreed with a second analysis for all 137 antiferromagnets in our tests, so it is as sure as the calculated order and structure."}, "notes": ["These values belong to the calculated collinear order, which may well not be the real one, and another order would have others.", "In the calculated order, spins are opposed in all of the Ag–Ag pairs at 3.95 Å and in none at 4.63 Å. The real crystal's pattern can be another.", "The remaining notes are on the crystal's structure and ground state.", "r²SCAN can choose the wrong magnetic order, or give one to a crystal that really has none."], "caution": "The crystal's structure or ground state is in some doubt; see the notes after the results.", "structure": {"cell": {"a": 4.628, "b": 10.921, "c": 7.879, "beta": 105.5}, "sites": [["Ag", "4e", 0.1515, 0.2346, 0.4105], ["Ca", "4e", 0.4991, 0.0134, 0.7462], ["F", "4e", 0.011, 0.5672, 0.206], ["F", "4e", 0.1615, 0.1923, 0.6678], ["F", "4e", 0.2472, 0.6796, 0.6425], ["F", "4e", 0.3325, 0.096, 1.0003], ["F", "4e", 0.5297, 0.1211, 0.4816]], "relaxed_in": "r²SCAN", "starting_structure": "a calculated one from the Materials Project"}, "values": {"is_altermagnet": false, "largest_spin_moment_within_a_sphere_μB": 0.85, "best_other_order_less_best_altermagnet_meV_per_magnetic_atom": -3.3}, "ground_state": {"method": "r²SCAN", "program": "dft", "energy_above_hull_meV_per_atom": 80, "magnetic_order": "antiferromagnetic", "kind_of_order_is_decided_in_this_method": false}, "notes_on_the_results": {"notes": ["It isn't an altermagnet, since an inversion takes one spin's atoms to the other's, which makes the two spins' bands the same at every k-point. Of the orders that were searched, the best altermagnet lies 3.3 meV per Ag higher. That compares the best order of each sort on the structure and k-points of the search's rougher runs, and so leaves out what each gains by relaxing.", "The remaining notes are on the crystal's structure and ground state.", "The crystal's relaxation moved far from the starting structure.", "Started from a learned potential's guess instead, DFT relaxes the crystal into another form, with space group Cmcm and 15.40 Å³ per atom, which is 20 meV per atom lower.", "Another structure of this formula, one from the Materials Project in space group P-1, lies 16 meV per atom below the crystal.", "Without a U, the gap in r²SCAN of a compound with moments on an open d shell can be several times too narrow."]}}